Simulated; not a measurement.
{"formula": "ZrAl3", "space_group": "I4/mmm", "property": "relaxed structure and ground state", "method": {"name": "PBE0", "program": "dft", "in_general": "The crystal is relaxed with density functional theory in a plane-wave PAW code, using PBE0, a hybrid functional with a quarter of exact exchange, with spin. DFT starts from a learned potential's guess (PET-MAD or PET-OMat) where that lies near the starting structure, and from the starting structure too where the guess goes far. A few collinear magnetic orders are tried wherever a moment survives, and the relaxation keeps the starting symmetry unless such an order lowers it. All this is at 0 K, for perfectly ordered crystals, without zero-point energy, spin–orbit coupling, a Hubbard U or long-range dispersion forces. Here r²SCAN relaxes each crystal first and searches its magnetic orders. PBE0 then relaxes it again on a coarser k-mesh, and its energy is corrected to the usual mesh by the change that r²SCAN shows between the two. In HSE06, where we tested it, that leaves an error of about 2 meV per atom in an insulator, and up to 20 in a metal. Where both functionals give a crystal no moments and a gap of over 0.15 eV, and r²SCAN shows that the coarser mesh displaces its structure, that is corrected in the same way."}, "notes": ["PBE0 began from r²SCAN's result, and ran on a coarser k-mesh. Its energy is corrected to the usual mesh by the change that r²SCAN shows between the two, which in a metal leaves it uncertain by 5 to 20 meV per atom."], "structure": {"cell": {"a": 3.997, "c": 17.236}, "sites": [["Zr", "4e", 0, 0, 0.1184], ["Al", "4c", 0, 0.5, 0], ["Al", "4d", 0, 0.5, 0.25], ["Al", "4e", 0, 0, 0.3748]], "relaxed_in": "PBE0", "starting_structure": "a measured one from the Crystallography Open Database", "before_relaxation": {"space_group": "I4/mmm", "cell": {"a": 3.999, "c": 17.283}, "sites": [["Zr", "4e", 0, 0, 0.1189], ["Al", "4c", 0, 0.5, 0], ["Al", "4d", 0, 0.5, 0.25], ["Al", "4e", 0, 0, 0.375]]}}, "values": {"volume_Å3_per_atom": 17.21, "density_g_per_cm3": 4.15, "formation_energy_eV_per_atom": -0.582, "band_gap_eV": 0.0, "magnetic_order": "none"}, "measured": ["Measured at an unlisted temperature: a = 3.999 Å and c = 17.283 Å (Ma et al., Acta Crystallographica B, 1992; COD 2100751). The relaxed volume is 0.4% smaller. In the measured cell, the relaxed fractional coordinates put every atom within 0.01 Å of its measured place."], "notes_on_the_results": {"notes": ["Relaxed ZrAl₃: space group I4/mmm, 8 atoms in the primitive cell, 17.21 Å³ per atom, 4.15 g/cm³", "Neighbours: Zr has 12 Al (4 at 2.83, 4 at 2.86 and 4 at 3.02 Å) [cuboctahedron]. Al1 has 8 Al (4 at 2.83 and 4 at 2.94 Å) and 4 Zr at 2.86 Å [cuboctahedron]. Al2 has 8 Al (4 at 2.83 and 4 at 2.94 Å) and 4 Zr at 3.02 Å [cuboctahedron]. Al3 has 4 Zr at 2.83 Å and 8 Al at 2.94 Å [cuboctahedron]. The shortest Zr–Zr distance is 4.00 Å.", "Formation energy: −0.582 eV per atom, from hcp Zr (space group P6_3/mmc) and fcc Al (space group Fm-3m).", "Magnetism: no moments.", "r²SCAN had relaxed the crystal to 17.23 Å³ per atom.", "Band gap (PBE0): none, so it is a metal."]}, "run_times": {"this_calculation": ["r²SCAN single point, 6 runs (8 atoms): from 3 s (64 k-points, spin-polarised) to 8 s (576 k-points) on 4 vCPUs, summing to 27 s.", "r²SCAN relaxation (8 atoms, 243 k-points, 5 steps): 6 s on 4 vCPUs (Intel Xeon 6975P-C).", "PBE0 relaxation (8 atoms, 72 k-points, 4 steps): 67 s on 16 vCPUs (Intel Xeon).", "Together these used 20 vCPU-minutes."]}}